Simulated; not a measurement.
{"formula": "Ba2FeMoO6", "space_group": "Immm", "property": "band gap", "method": {"name": "HSE06, without phonons or spin–orbit coupling", "program": "dft", "known_error": "In our tests on 44 magnetic insulators of 3d metals, HSE06 missed the measured gap, mostly an edge of absorption, by 0.7 eV on average, and was usually too wide."}, "notes": ["Whether the gap is direct is judged in the zone of the magnetic cell, which is twice as large as the crystal's primitive cell and folds its bands.", "The remaining notes are on the crystal's structure and ground state.", "r²SCAN+U can choose the wrong magnetic order, or give one to a crystal that really has none.", "With a U, an order of the d orbitals can distort a crystal far more than it really does."], "caution": "Some of these results are doubtful; see the notes after them.", "structure": {"cell": {"a": 5.689, "b": 5.765, "c": 8.213}, "sites": [["Ba", "4i", 0, 0, 0.2482], ["Fe", "2b", 0, 0.5, 0.5], ["Mo", "2d", 0.5, 0, 0.5], ["O", "4j", 0.5, 0, 0.2654], ["O", "8n", 0.2394, 0.2631, 0]], "relaxed_in": "r²SCAN+U (U = 2.5 eV on Fe and 2.7 eV on Mo)", "starting_structure": "a measured one from the Crystallography Open Database"}, "values": {"band_gap_eV": 1.11, "gap_type": "direct", "least_direct_gap_eV": 1.11, "sizes_of_the_largest_moments_within_atomic_spheres_μB": {"Fe": 3.53}}, "measured": ["Measured on Ba2FeMoO6 (Fm-3m): ordered moment 4.1 μB (for Fe, give or take 0.1, at 10 K, by neutron diffraction, on a powder).", "Measured on Ba2FeMoO6 (Fm-3m): ordered moment 4.1 μB (for Fe, 10 K, neutron powder diffraction)."], "ground_state": {"method": "r²SCAN+U", "program": "dft", "energy_above_hull_meV_per_atom": 0, "band_gap_eV": 0.8, "magnetic_order": "antiferromagnetic"}, "notes_on_the_results": {"notes": ["HSE06's state is the lower of two that were found with the d or f orbitals filled differently, by 3 meV per atom.", "The remaining notes are on the crystal's structure and ground state.", "The crystal's structure is within 0.1 Å of space group Fm-3m.", "The crystal's relaxation began in space group Fm-3m with 10 atoms in the primitive cell, and didn't keep that symmetry."]}, "run_times": {"this_property": ["HSE06 single point with band energies, 2 runs (20 atoms, 30 k-points, bands at 3 k-points, spin-polarised): 5.5 to 6.8 min each on 16 vCPUs.", "PBEsol+U single point, 2 runs (20 atoms, 15 k-points, spin-polarised): 13 to 29 s each on 4 vCPUs (Intel Xeon).", "PBEsol+U search for the lowest filling of the orbitals (20 atoms, 15 k-points, spin-polarised, light settings): 65 s on 4 vCPUs (Intel Xeon).", "Together these used 3.4 vCPU-hours."]}}